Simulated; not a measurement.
{"subject": "A step of wet etching: the Si–O bond of Si(OH)F₂–OSiH₃, attacked in water by NH₃, with 3 further water molecules", "context": "The cluster is a free molecule that stands for one site of SiO₂, with no lattice to hold it. The etchant is met in ammonia and the SC-1 clean. Clusters and etchants are crossed systematically, so this needn't be a workable etch, and one step's rate isn't a film's etch rate.", "cluster_smiles": "O[Si:1](F)(F)[O:2][SiH3]", "etchant_smiles": "[NH3:3]", "numbered_atoms": "1 is the centre, 2 leaves it, and 3 or an atom like it attacks. Protons on N, O, S and halogens are free to move, so the names are of the starting forms.", "total_charge": 0, "method": {"search": "A learned potential (OrbMol-v2), with a correction for the solvent that we fitted to DFT, searched at random for the complexes, intermediates and saddles, with protons passing directly or by way of the other molecules. It kept only paths on which the named etchant breaks the named bond, though a water may bind the centre too, and which leave the cluster's other bonds whole. So an attack by another of the molecules, on another bond or on a capping group may be faster. Most of that search ran on a quicker network that we taught to copy the potential, which then refined the lowest. All structures are closed shells, so no path by way of radicals, or of the solid's own electrons and holes, was searched.", "structures_and_vibrations": "B3LYP-D4 in PySCF, in a C-PCM continuum of water with SMD's radii (but at least 2 Å for metals), then converged the lowest candidates, followed each saddle downhill to both its ends by relaxations in short steps, and gave the vibrations, by differences of its forces. Its basis is def2-SVP on H to F, and def2-TZVP on heavier atoms without the main groups' f functions, with diffuse functions on N, chalcogens and halogens. Every structure, vibration and energy here is from DFT or beyond. ", "energies": "Final energies are single points by PySCF, in the def2-TZVPD basis with density fitting, in SMD's continuum of water at 25 °C, with SMD18's radii for Br and I and at least 2 Å for each metal. Elements past Kr have def2's scalar-relativistic core potentials, and there is no other relativity, no spin–orbit coupling and no counterpoise correction. The second continuum is C-PCM, with 1.2 times the van der Waals radii (1.32 Å for H, and at least 2.4 Å for metals) and no surface tensions. The values in a vacuum are on the same structures. There most ions with two or more negative charges don't bind their last electrons, which only the basis holds in. CCSD(T) is a composite estimate of its basis limit in a vacuum, with ωB97M-V's solvation energy added: Hartree–Fock in quadruple zeta, MP2's correlation extrapolated from triple and quadruple zeta (both by PySCF), and Psi4's DLPNO-CCSD(T) less its local MP2 in triple zeta, with its normal cut-offs, but for a tight one on pairs and looser ones on triples. The bases are jun-cc-pV(n+d)Z for H, B to F and Al to Cl, cc-pwCVnZ for the d block, and aug-cc-pwCVnZ less its highest diffuse shell for the heavier p block, with core potentials from Cu on. The d block's outer cores and the heavier p block's d shells are correlated, and other cores are frozen. On 14 small reactions of ours, the local approximation was 0.014 eV (0.6% of their mean size) from canonical CCSD(T) on average, and at most 0.04 eV (3%), and bound every complex a little too weakly. ωB97M-V was repeated in def2-QZVPPD, as a check of the basis. Psi4 repeated ωB97M-V as a second code, with PCMSolver's IEF-PCM on the same spheres, in the median of five tilings. It began from PySCF's orbitals in a small basis, and took from PySCF SMD's surface tensions and any core potentials' integrals.", "charges_and_bond_orders": "Charges, Wiberg's bond orders (both in intrinsic atomic orbitals) and frontier levels are ωB97M-V's in SMD. Atoms are numbered by their lines in that point's own structure, and angles are in degrees.", "free_energies": "A free energy adds to each method's energy the zero-point and thermal terms of a rigid rotor and harmonic oscillator, with Grimme's free-rotor entropy for soft modes, at 1 mol/L. Each state is the lowest arrangement that was found for it, with no symmetry number or entropy of conformers, so values are for one bond. Changes of conformer and of hydrogen bonds, the moves of protons away from an intermediate's centre or within the reactants' and products' complexes, and a metal's uptake of water are all taken to be fast.", "barriers_and_rates": "The barrier is the largest rise in free energy along the path, from the separate reactants, their complex, or any intermediate that is reached before that rise's top. B3LYP-D4, with estimated thermal terms, judges which minima off the path are so reached. But where such a minimum seemed deep enough to raise the barrier, and its way in lay within about 30 kJ/mol of that top, ωB97M-V at 25 °C settles it for all methods. Every method's barrier is along the path that is lowest by ωB97M-V, which needn't be its own lowest. Rates are Eyring's, with no tunnelling or recrossing. The continuum is that of pure water at 25 °C at every temperature, which is a rough stand-in for a hot or concentrated bath, and its own entropy is counted in the energy. Bringing molecules together costs a gas's entropy here, so a barrier from the separate reactants probably grows too fast with temperature, by roughly 15 kJ/mol in 100 K, and these rates give no reliable activation energy."}, "known_errors": "These calculations missed their check against measurements, in every method. On 31 measured rates of molecules in water, ωB97M-V's barriers are 13 kJ/mol (17%) off on average, which is over a hundredfold in rate. It orders 49 of 53 clearly different pairs of molecules' rates rightly, but its differences are about as far off as the measured ones are large. Against 19 etch rates of Si, Ge and their compounds, each taken as one site's barrier, it's 27 kJ/mol (30%) off, and orders only 16 of 21 clear pairs rightly, so it doesn't predict selectivities. Its 22 activation energies are 30 kJ/mol (51%) too low on average. No molecule tested an oxidation, fluoride's attack on Si, or any bond of Si or Ge but Si–O, and nothing tested HfO₂, ZrO₂, a low-k film or any III–V compound but AlN. For Si–O bonds, ωB97M-V's barriers are 13 kJ/mol (19%) too high on average for four methylsiloxanes with H₃O⁺ and OH⁻, but 30 (30%) too low against six etch rates of silica. In our own tests, three new searches in place of the one, with an earlier and less thorough way of following them up, moved 102 barriers by 4 kJ/mol (6%) on average, 13 of them by over 10, and by at most 26. Converging and vibrating the structures again in a triple-zeta basis on every atom moved 21 smaller cases' barriers by 1.2 kJ/mol (1.4%) on average, and by at most 4. The forces leave out the grid's response. Adding it, on a finer grid, moved 34 structures' free energies by 0.3 kJ/mol on average (0.4% of a typical barrier), and by at most 3.", "separate_reactants": {"about": "The zero of every level is the cluster alone at 1 mol/L, and the etchant together with its waters at 1 mol/L, each in the continuum.", "cluster": {"centre": "Si2", "centre's_charge": 2.09, "centre's_neighbours": [{"atoms": "Si2–O5", "group": "O(Si), which leaves", "length_ang": 1.585, "bond_order": 0.78, "charge": -1.02, "hydrogen_bonds_accepted": 0}, {"atoms": "Si2–O1", "group": "OH", "length_ang": 1.609, "bond_order": 0.79, "charge": -0.91, "hydrogen_bonds_accepted": 0, "angle_from_the_leaving_atom": 111}, {"atoms": "Si2–F3", "group": "F", "length_ang": 1.598, "bond_order": 0.64, "charge": -0.58, "hydrogen_bonds_accepted": 0, "angle_from_the_leaving_atom": 110}, {"atoms": "Si2–F4", "group": "F", "length_ang": 1.598, "bond_order": 0.64, "charge": -0.58, "hydrogen_bonds_accepted": 0, "angle_from_the_leaving_atom": 110}], "highest_filled_eV": -11.554, "lowest_empty_eV": 0.622, "imaginary_modes_counted_as_real_per_cm": ["61i"]}, "etchant_with_its_waters": {"molecules": "NH₃ + 3 H₂O", "highest_filled_eV": -10.594, "imaginary_modes_counted_as_real_per_cm": ["14i"]}}, "mechanism": "associative: the centre takes a new group, and the bond breaks afterwards", "lowest_path_found": [{"point": "the reactants' complex", "molecules": "Si₂H₃O₂F₂⁻ + NH₄⁺ + 3 H₂O", "free_energy_at_25_C_kJ_per_mol": {"ωB97M-V": -2.8, "PBE0-D3(BJ)": -10.5, "r²SCAN-D4": -11.2, "LC-ωPBE-D3(BJ)": -6.6, "CCSD(T)": 1.4, "ωB97M-V in C-PCM": 1.0}, "energy_without_thermal_terms_by_ωB97M-V_kJ_per_mol": -65.6, "centre": "Si2", "centre's_charge": 2.0, "centre's_neighbours": [{"atoms": "Si2–O5", "group": "O(Si), which leaves", "length_ang": 1.622, "bond_order": 0.72, "charge": -1.02, "hydrogen_bonds_accepted": 0}, {"atoms": "Si2–O1", "group": "O", "length_ang": 1.567, "bond_order": 0.98, "charge": -1.05, "hydrogen_bonds_accepted": 3, "angle_from_the_leaving_atom": 116}, {"atoms": "Si2–F3", "group": "F", "length_ang": 1.615, "bond_order": 0.61, "charge": -0.59, "hydrogen_bonds_accepted": 0, "angle_from_the_leaving_atom": 106}, {"atoms": "Si2–F4", "group": "F", "length_ang": 1.615, "bond_order": 0.61, "charge": -0.59, "hydrogen_bonds_accepted": 0, "angle_from_the_leaving_atom": 106}]}, {"point": "saddle 1", "what": "Between the two ends of its descents, Si2–N7 forms.", "unstable_mode_per_cm": "64i", "that_mode_mostly_changes": ["Si2–N7"], "free_energy_at_25_C_kJ_per_mol": {"ωB97M-V": 31.4, "PBE0-D3(BJ)": 34.6, "r²SCAN-D4": 29.8, "LC-ωPBE-D3(BJ)": 36.4, "CCSD(T)": 38.3, "ωB97M-V in C-PCM": 35.8}, "energy_without_thermal_terms_by_ωB97M-V_kJ_per_mol": -36.7, "centre": "Si2", "centre's_charge": 2.03, "centre's_neighbours": [{"atoms": "Si2–O5", "group": "O(Si), which leaves", "length_ang": 1.607, "bond_order": 0.75, "charge": -1.01, "hydrogen_bonds_accepted": 0}, {"atoms": "Si2–O1", "group": "OH", "length_ang": 1.612, "bond_order": 0.79, "charge": -0.92, "hydrogen_bonds_accepted": 1, "angle_from_the_leaving_atom": 120}, {"atoms": "Si2–F3", "group": "F", "length_ang": 1.605, "bond_order": 0.63, "charge": -0.58, "hydrogen_bonds_accepted": 0, "angle_from_the_leaving_atom": 115}, {"atoms": "Si2–F4", "group": "F", "length_ang": 1.623, "bond_order": 0.6, "charge": -0.6, "hydrogen_bonds_accepted": 0, "angle_from_the_leaving_atom": 102}, {"atoms": "Si2–N7", "group": "NH₃", "length_ang": 2.702, "bond_order": 0.12, "charge": -0.83, "hydrogen_bonds_accepted": 0, "angle_from_the_leaving_atom": 82}]}, {"point": "intermediate 1", "what": "an adduct", "molecules": "Si₂H₇NO₂F₂ + 3 H₂O", "free_energy_at_25_C_kJ_per_mol": {"ωB97M-V": 6.5, "PBE0-D3(BJ)": 6.7, "r²SCAN-D4": 3.4, "LC-ωPBE-D3(BJ)": 5.1, "CCSD(T)": 12.0, "ωB97M-V in C-PCM": 9.1}, "energy_without_thermal_terms_by_ωB97M-V_kJ_per_mol": -68.2, "centre": "Si2", "centre's_charge": 1.96, "centre's_neighbours": [{"atoms": "Si2–O5", "group": "O(Si), which leaves", "length_ang": 1.652, "bond_order": 0.69, "charge": -1.03, "hydrogen_bonds_accepted": 0}, {"atoms": "Si2–O1", "group": "OH", "length_ang": 1.65, "bond_order": 0.73, "charge": -0.91, "hydrogen_bonds_accepted": 1, "angle_from_the_leaving_atom": 122}, {"atoms": "Si2–F3", "group": "F", "length_ang": 1.639, "bond_order": 0.59, "charge": -0.6, "hydrogen_bonds_accepted": 0, "angle_from_the_leaving_atom": 117}, {"atoms": "Si2–F4", "group": "F", "length_ang": 1.693, "bond_order": 0.53, "charge": -0.63, "hydrogen_bonds_accepted": 0, "angle_from_the_leaving_atom": 94}, {"atoms": "Si2–N7", "group": "NH₃", "length_ang": 1.955, "bond_order": 0.43, "charge": -0.77, "hydrogen_bonds_accepted": 0, "angle_from_the_leaving_atom": 88}]}, {"point": "saddle 2", "what": "Between the two ends of its descents, Si2–O10 forms.", "unstable_mode_per_cm": "84i", "that_mode_mostly_changes": ["Si2–O10"], "free_energy_at_25_C_kJ_per_mol": {"ωB97M-V": 37.9, "PBE0-D3(BJ)": 44.8, "r²SCAN-D4": 37.9, "LC-ωPBE-D3(BJ)": 39.8, "CCSD(T)": 47.9, "ωB97M-V in C-PCM": 42.2}, "energy_without_thermal_terms_by_ωB97M-V_kJ_per_mol": -40.2, "centre": "Si2", "centre's_charge": 1.94, "centre's_neighbours": [{"atoms": "Si2–O5", "group": "O(Si), which leaves", "length_ang": 1.691, "bond_order": 0.65, "charge": -0.99, "hydrogen_bonds_accepted": 1}, {"atoms": "Si2–O1", "group": "OH", "length_ang": 1.66, "bond_order": 0.71, "charge": -0.93, "hydrogen_bonds_accepted": 0, "angle_from_the_leaving_atom": 109}, {"atoms": "Si2–F3", "group": "F", "length_ang": 1.69, "bond_order": 0.52, "charge": -0.62, "hydrogen_bonds_accepted": 0, "angle_from_the_leaving_atom": 91}, {"atoms": "Si2–F4", "group": "F", "length_ang": 1.666, "bond_order": 0.54, "charge": -0.63, "hydrogen_bonds_accepted": 0, "angle_from_the_leaving_atom": 90}, {"atoms": "Si2–N7", "group": "NH₃", "length_ang": 1.908, "bond_order": 0.49, "charge": -0.77, "hydrogen_bonds_accepted": 0, "angle_from_the_leaving_atom": 150}, {"atoms": "Si2–O10", "group": "OH₂", "length_ang": 2.783, "bond_order": 0.08, "charge": -0.79, "hydrogen_bonds_accepted": 0, "angle_from_the_leaving_atom": 79}]}, {"point": "intermediate 2", "what": "an adduct", "molecules": "Si₂H₉NO₃F₂ + 2 H₂O", "free_energy_at_25_C_kJ_per_mol": {"ωB97M-V": 23.2, "PBE0-D3(BJ)": 28.3, "r²SCAN-D4": 20.2, "LC-ωPBE-D3(BJ)": 21.0, "CCSD(T)": 36.2, "ωB97M-V in C-PCM": 26.8}, "energy_without_thermal_terms_by_ωB97M-V_kJ_per_mol": -60.9, "centre": "Si2", "centre's_charge": 1.9, "centre's_neighbours": [{"atoms": "Si2–O5", "group": "O(Si), which leaves", "length_ang": 1.704, "bond_order": 0.58, "charge": -1.04, "hydrogen_bonds_accepted": 0}, {"atoms": "Si2–O1", "group": "OH", "length_ang": 1.728, "bond_order": 0.61, "charge": -0.88, "hydrogen_bonds_accepted": 1, "angle_from_the_leaving_atom": 93}, {"atoms": "Si2–F3", "group": "F", "length_ang": 1.693, "bond_order": 0.51, "charge": -0.64, "hydrogen_bonds_accepted": 0, "angle_from_the_leaving_atom": 96}, {"atoms": "Si2–F4", "group": "F", "length_ang": 1.703, "bond_order": 0.51, "charge": -0.64, "hydrogen_bonds_accepted": 0, "angle_from_the_leaving_atom": 170}, {"atoms": "Si2–N7", "group": "NH₃", "length_ang": 1.959, "bond_order": 0.44, "charge": -0.75, "hydrogen_bonds_accepted": 0, "angle_from_the_leaving_atom": 88}, {"atoms": "Si2–O10", "group": "OH₂", "length_ang": 1.932, "bond_order": 0.37, "charge": -0.7, "hydrogen_bonds_accepted": 0, "angle_from_the_leaving_atom": 86}]}, {"point": "saddle 3", "what": "Between the two ends of its descents, H18 moves from O10 to O8, H20 moves from O8 to O9 and H22 moves from O9 to O5.", "unstable_mode_per_cm": "408i", "that_mode_mostly_changes": ["O8–H20", "O9–H20"], "free_energy_at_25_C_kJ_per_mol": {"ωB97M-V": 56.3, "PBE0-D3(BJ)": 55.9, "r²SCAN-D4": 43.4, "LC-ωPBE-D3(BJ)": 50.7, "CCSD(T)": 74.6, "ωB97M-V in C-PCM": 64.5}, "energy_without_thermal_terms_by_ωB97M-V_kJ_per_mol": -21.3, "centre": "Si2", "centre's_charge": 1.89, "centre's_neighbours": [{"atoms": "Si2–O5", "group": "O(Si), which leaves", "length_ang": 1.794, "bond_order": 0.49, "charge": -0.99, "hydrogen_bonds_accepted": 1}, {"atoms": "Si2–O1", "group": "OH", "length_ang": 1.737, "bond_order": 0.59, "charge": -0.95, "hydrogen_bonds_accepted": 0, "angle_from_the_leaving_atom": 89}, {"atoms": "Si2–F3", "group": "F", "length_ang": 1.722, "bond_order": 0.49, "charge": -0.66, "hydrogen_bonds_accepted": 0, "angle_from_the_leaving_atom": 173}, {"atoms": "Si2–F4", "group": "F", "length_ang": 1.704, "bond_order": 0.5, "charge": -0.65, "hydrogen_bonds_accepted": 0, "angle_from_the_leaving_atom": 89}, {"atoms": "Si2–N7", "group": "NH₃", "length_ang": 1.986, "bond_order": 0.41, "charge": -0.76, "hydrogen_bonds_accepted": 0, "angle_from_the_leaving_atom": 87}, {"atoms": "Si2–O10", "group": "OH", "length_ang": 1.767, "bond_order": 0.56, "charge": -0.86, "hydrogen_bonds_accepted": 1, "angle_from_the_leaving_atom": 94}], "other_changing_bonds": [{"atoms": "O5–H22", "length_ang": 1.509, "bond_order": 0.19}, {"atoms": "O8–H18", "length_ang": 1.035, "bond_order": 0.64}, {"atoms": "O8–H20", "length_ang": 1.281, "bond_order": 0.36}, {"atoms": "O9–H20", "length_ang": 1.149, "bond_order": 0.48}, {"atoms": "O9–H22", "length_ang": 1.037, "bond_order": 0.64}, {"atoms": "O10–H18", "length_ang": 1.514, "bond_order": 0.2}]}, {"point": "intermediate 3", "what": "an adduct", "molecules": "Si₂H₉NO₃F₂ + 2 H₂O", "free_energy_at_25_C_kJ_per_mol": {"ωB97M-V": 44.4, "PBE0-D3(BJ)": 50.7, "r²SCAN-D4": 42.6, "LC-ωPBE-D3(BJ)": 42.8, "CCSD(T)": 58.7, "ωB97M-V in C-PCM": 50.3}, "energy_without_thermal_terms_by_ωB97M-V_kJ_per_mol": -38.9, "centre": "Si2", "centre's_charge": 1.9, "centre's_neighbours": [{"atoms": "Si2–O5", "group": "OH(Si), which leaves", "length_ang": 1.985, "bond_order": 0.33, "charge": -0.85, "hydrogen_bonds_accepted": 0}, {"atoms": "Si2–O1", "group": "OH", "length_ang": 1.706, "bond_order": 0.63, "charge": -0.95, "hydrogen_bonds_accepted": 0, "angle_from_the_leaving_atom": 89}, {"atoms": "Si2–F3", "group": "F", "length_ang": 1.71, "bond_order": 0.49, "charge": -0.63, "hydrogen_bonds_accepted": 0, "angle_from_the_leaving_atom": 82}, {"atoms": "Si2–F4", "group": "F", "length_ang": 1.689, "bond_order": 0.52, "charge": -0.64, "hydrogen_bonds_accepted": 0, "angle_from_the_leaving_atom": 170}, {"atoms": "Si2–N7", "group": "NH₃", "length_ang": 1.946, "bond_order": 0.45, "charge": -0.76, "hydrogen_bonds_accepted": 0, "angle_from_the_leaving_atom": 85}, {"atoms": "Si2–O10", "group": "OH", "length_ang": 1.726, "bond_order": 0.61, "charge": -0.89, "hydrogen_bonds_accepted": 1, "angle_from_the_leaving_atom": 91}]}, {"point": "saddle 4", "what": "Between the two ends of its descents, Si2–O5 breaks.", "unstable_mode_per_cm": "135i", "that_mode_mostly_changes": ["Si2–O5"], "free_energy_at_25_C_kJ_per_mol": {"ωB97M-V": 45.5, "PBE0-D3(BJ)": 50.8, "r²SCAN-D4": 43.5, "LC-ωPBE-D3(BJ)": 46.7, "CCSD(T)": 57.2, "ωB97M-V in C-PCM": 48.8}, "energy_without_thermal_terms_by_ωB97M-V_kJ_per_mol": -30.5, "centre": "Si2", "centre's_charge": 1.94, "centre's_neighbours": [{"atoms": "Si2–O5", "group": "OH(Si), which leaves", "length_ang": 2.692, "bond_order": 0.09, "charge": -0.9, "hydrogen_bonds_accepted": 0}, {"atoms": "Si2–O1", "group": "OH", "length_ang": 1.665, "bond_order": 0.7, "charge": -0.93, "hydrogen_bonds_accepted": 0, "angle_from_the_leaving_atom": 169}, {"atoms": "Si2–F3", "group": "F", "length_ang": 1.678, "bond_order": 0.53, "charge": -0.62, "hydrogen_bonds_accepted": 0, "angle_from_the_leaving_atom": 77}, {"atoms": "Si2–F4", "group": "F", "length_ang": 1.67, "bond_order": 0.54, "charge": -0.63, "hydrogen_bonds_accepted": 0, "angle_from_the_leaving_atom": 79}, {"atoms": "Si2–N7", "group": "NH₃", "length_ang": 1.915, "bond_order": 0.48, "charge": -0.76, "hydrogen_bonds_accepted": 0, "angle_from_the_leaving_atom": 73}, {"atoms": "Si2–O10", "group": "OH", "length_ang": 1.696, "bond_order": 0.67, "charge": -0.87, "hydrogen_bonds_accepted": 1, "angle_from_the_leaving_atom": 83}]}, {"point": "the products' complex", "molecules": "SiH₅NO₂F₂ + SiH₄O + 2 H₂O", "free_energy_at_25_C_kJ_per_mol": {"ωB97M-V": 19.2, "PBE0-D3(BJ)": 17.6, "r²SCAN-D4": 16.4, "LC-ωPBE-D3(BJ)": 16.2, "CCSD(T)": 25.9, "ωB97M-V in C-PCM": 22.3}, "energy_without_thermal_terms_by_ωB97M-V_kJ_per_mol": -58.4, "centre": "Si2", "centre's_charge": 1.97, "centre's_neighbours": [{"atoms": "Si2–O5", "group": "OH(Si), which leaves", "length_ang": 3.911, "bond_order": 0, "charge": -0.92, "hydrogen_bonds_accepted": 1}, {"atoms": "Si2–O1", "group": "OH", "length_ang": 1.658, "bond_order": 0.72, "charge": -0.92, "hydrogen_bonds_accepted": 0}, {"atoms": "Si2–F3", "group": "F", "length_ang": 1.693, "bond_order": 0.53, "charge": -0.64, "hydrogen_bonds_accepted": 0}, {"atoms": "Si2–F4", "group": "F", "length_ang": 1.64, "bond_order": 0.58, "charge": -0.61, "hydrogen_bonds_accepted": 0}, {"atoms": "Si2–N7", "group": "NH₃", "length_ang": 1.926, "bond_order": 0.45, "charge": -0.78, "hydrogen_bonds_accepted": 0}, {"atoms": "Si2–O10", "group": "OH", "length_ang": 1.669, "bond_order": 0.69, "charge": -0.89, "hydrogen_bonds_accepted": 1}]}], "barrier": {"at_25_C_kJ_per_mol": {"ωB97M-V": 78.0, "PBE0-D3(BJ)": 75.0, "r²SCAN-D4": 69.4, "LC-ωPBE-D3(BJ)": 73.5, "CCSD(T)": 87.3, "ωB97M-V in C-PCM": 83.8}, "range_over_the_methods_kJ_per_mol": 17.9, "that_range_as_percent_of_ωB97M-V's_barrier": 23, "by_ωB97M-V_it_runs": "from intermediate 4, a side well that is reached more easily than that top, to saddle 3", "its_parts_by_ωB97M-V_kJ_per_mol": {"energy_in_a_vacuum": 58.1, "the_continuum": 18.5, "zero_point_energy": -8.9, "thermal_enthalpy": -6.3, "minus_T_times_entropy": 16.5}, "the_same_rise_by_the_structures'_B3LYP-D4_kJ_per_mol": 80.6, "the_same_rise_in_repeats_kJ_per_mol": {"ωB97M-V/def2-QZVPPD": 82.0, "ωB97M-V by Psi4": 78.1}}, "rates": [{"celsius": 25, "barrier_by_ωB97M-V_kJ_per_mol": 78.0, "log10_of_the_rate_per_second_with_1_mol_per_L_of_etchant": {"ωB97M-V": -0.9, "PBE0-D3(BJ)": -0.4, "r²SCAN-D4": 0.6, "LC-ωPBE-D3(BJ)": -0.1, "CCSD(T)": -2.5, "ωB97M-V in C-PCM": -1.9}, "log10_of_the_dilute_rate_constant_from_the_separate_reactants_by_ωB97M-V_L_per_mol_s": 2.9}, {"celsius": 80, "barrier_by_ωB97M-V_kJ_per_mol": 80.7, "log10_of_the_rate_per_second_with_1_mol_per_L_of_etchant": {"ωB97M-V": 0.9, "PBE0-D3(BJ)": 1.4, "r²SCAN-D4": 2.2, "LC-ωPBE-D3(BJ)": 1.6, "CCSD(T)": -0.4, "ωB97M-V in C-PCM": 0.1}}], "other_minima": [{"point": "intermediate 4", "what": "an adduct", "molecules": "Si₂H₅O₃F₂⁻ + NH₄⁺ + 2 H₂O", "free_energy_at_25_C_kJ_per_mol": {"ωB97M-V": -21.7, "PBE0-D3(BJ)": -19.1, "r²SCAN-D4": -25.9, "LC-ωPBE-D3(BJ)": -22.8, "CCSD(T)": -12.7, "ωB97M-V in C-PCM": -19.3}, "energy_without_thermal_terms_by_ωB97M-V_kJ_per_mol": -97.9, "centre": "Si2", "centre's_charge": 1.95, "centre's_neighbours": [{"atoms": "Si2–O5", "group": "O(Si), which leaves", "length_ang": 1.684, "bond_order": 0.63, "charge": -1.01, "hydrogen_bonds_accepted": 1}, {"atoms": "Si2–O1", "group": "OH", "length_ang": 1.682, "bond_order": 0.68, "charge": -0.88, "hydrogen_bonds_accepted": 1, "angle_from_the_leaving_atom": 118}, {"atoms": "Si2–F3", "group": "F", "length_ang": 1.694, "bond_order": 0.49, "charge": -0.65, "hydrogen_bonds_accepted": 0, "angle_from_the_leaving_atom": 90}, {"atoms": "Si2–F4", "group": "F", "length_ang": 1.744, "bond_order": 0.47, "charge": -0.65, "hydrogen_bonds_accepted": 0, "angle_from_the_leaving_atom": 90}, {"atoms": "Si2–O10", "group": "OH", "length_ang": 1.671, "bond_order": 0.72, "charge": -0.92, "hydrogen_bonds_accepted": 0, "angle_from_the_leaving_atom": 119}], "imaginary_modes_counted_as_real_per_cm": ["1i"]}], "ways_into_side_wells": [{"from": "the reactants' complex", "to": "intermediate 4", "point": "saddle 5", "what": "Between the two ends of its descents, Si2–O10 forms and H22 moves from O10 to N7.", "unstable_mode_per_cm": "124i", "that_mode_mostly_changes": ["Si2–O10"], "free_energy_at_25_C_kJ_per_mol": {"ωB97M-V": 31.3, "PBE0-D3(BJ)": 35.9, "r²SCAN-D4": 29.9, "LC-ωPBE-D3(BJ)": 37.0, "CCSD(T)": 38.3, "ωB97M-V in C-PCM": 32.1}, "energy_without_thermal_terms_by_ωB97M-V_kJ_per_mol": -33.9, "centre": "Si2", "centre's_charge": 2.0, "centre's_neighbours": [{"atoms": "Si2–O5", "group": "O(Si), which leaves", "length_ang": 1.618, "bond_order": 0.73, "charge": -1.02, "hydrogen_bonds_accepted": 0}, {"atoms": "Si2–O1", "group": "OH", "length_ang": 1.613, "bond_order": 0.81, "charge": -0.93, "hydrogen_bonds_accepted": 0, "angle_from_the_leaving_atom": 122}, {"atoms": "Si2–F3", "group": "F", "length_ang": 1.641, "bond_order": 0.57, "charge": -0.62, "hydrogen_bonds_accepted": 0, "angle_from_the_leaving_atom": 99}, {"atoms": "Si2–F4", "group": "F", "length_ang": 1.613, "bond_order": 0.61, "charge": -0.59, "hydrogen_bonds_accepted": 0, "angle_from_the_leaving_atom": 114}, {"atoms": "Si2–O10", "group": "OH₂", "length_ang": 2.318, "bond_order": 0.21, "charge": -0.78, "hydrogen_bonds_accepted": 0, "angle_from_the_leaving_atom": 86}]}], "net_reaction": {"about": "That bond's reaction with the neutral reagent, between separate molecules in the continuum with no explicit water, each at 1 mol/L but for water, which is pure. Against eight measured equilibria, ωB97M-V's net reactions are 28 kJ/mol (109%) too favourable for the four in which HF replaces a borate's OH, and 6 (47%) off on average for the rest.", "smiles": "N + O[Si](F)(F)O[SiH3] >> N[Si](O)(F)F + O[SiH3]", "free_energy_at_25_C_kJ_per_mol": {"ωB97M-V": 37.9, "PBE0-D3(BJ)": 36.2, "r²SCAN-D4": 40.1, "LC-ωPBE-D3(BJ)": 36.0, "CCSD(T)": 42.2, "ωB97M-V in C-PCM": 44.7}, "energy_without_thermal_terms_by_ωB97M-V_kJ_per_mol": 44.1}, "starts_in_the_search": 10403, "series": ["Si–OSiH₃, with OH or F on the centre, in which what changes is the number of F groups on the centre", "Si(OH)F₂–OSiH₃ with each etchant"], "structures_ang": {"the separate cluster": ["O -1.799 0.250 1.042", "Si -0.204 0.268 1.256", "F 0.288 1.692 1.790", "F 0.234 -0.749 2.408", "O 0.548 -0.094 -0.092", "Si 0.784 -0.392 -1.704", "H -2.414 0.453 1.764", "H -0.520 -0.711 -2.328", "H 1.712 -1.537 -1.819", "H 1.371 0.819 -2.318"], "the reactants' complex": ["O -0.300 0.684 1.057", "Si -1.859 0.699 0.899", "F -2.637 0.170 2.212", "F -2.462 2.188 0.728", "O -2.451 -0.163 -0.342", "Si -2.009 -1.127 -1.610", "N 1.405 1.329 -0.966", "O 0.997 -1.680 1.002", "O 2.174 -1.365 -1.438", "O 1.085 1.992 2.961", "H 0.723 1.161 -0.171", "H -3.189 -1.272 -2.491", "H -0.892 -0.496 -2.353", "H -1.585 -2.453 -1.106", "H 2.183 1.915 -0.650", "H 0.928 1.796 -1.744", "H 1.763 0.398 -1.280", "H 0.331 -2.380 1.082", "H 0.486 -0.827 1.066", "H 1.632 -1.777 -2.128", "H 1.729 -1.602 -0.584", "H 0.559 1.496 2.280", "H 1.389 1.312 3.579"], "saddle 1": ["O 0.417 -0.343 -1.578", "Si 0.494 -1.791 -0.875", "F 1.843 -2.062 -0.049", "F 0.785 -2.780 -2.128", "O -0.831 -2.434 -0.232", "Si -2.053 -2.242 0.867", "N 0.354 -0.221 1.320", "O 0.463 3.206 0.112", "O -1.354 1.468 -0.942", "O 2.424 1.532 -0.860", "H -0.287 0.327 -1.297", "H -3.066 -3.274 0.553", "H -1.541 -2.442 2.241", "H -2.652 -0.894 0.735", "H -0.423 0.422 1.481", "H 0.521 -0.710 2.202", "H 1.175 0.364 1.157", "H 1.237 2.669 -0.189", "H 0.510 3.195 1.080", "H -0.791 2.144 -0.483", "H -1.968 1.140 -0.266", "H 2.911 1.882 -1.622", "H 1.832 0.843 -1.228"], "intermediate 1": ["O 0.187 -1.219 -0.176", "Si -0.975 -0.576 -1.156", "F -1.665 -1.506 -2.317", "F 0.132 0.040 -2.279", "O -1.660 0.897 -0.857", "Si -1.368 2.451 -1.333", "N -2.292 -1.352 0.063", "O 3.114 -0.018 2.062", "O 0.457 -0.616 2.504", "O 2.820 -0.828 -0.546", "H 0.270 -0.845 1.563", "H -1.561 2.602 -2.795", "H 0.009 2.864 -0.971", "H -2.341 3.309 -0.619", "H -3.254 -1.168 -0.241", "H -2.207 -0.969 1.010", "H -2.198 -2.369 0.148", "H 3.018 -0.480 0.360", "H 3.261 0.934 2.164", "H -0.085 0.168 2.682", "H 2.166 -0.160 2.310", "H 1.137 -1.056 -0.424", "H 3.034 -0.101 -1.151"], "saddle 2": ["O -1.222 0.225 -2.630", "Si -0.616 -0.322 -1.185", "F -2.021 -0.974 -0.510", "F 0.991 -0.016 -1.504", "O -0.642 0.943 -0.063", "Si -1.750 1.371 1.085", "N -0.194 -2.132 -1.616", "O 1.728 2.287 0.415", "O 2.618 0.029 1.700", "O 0.494 -1.582 1.035", "H -2.183 0.173 -2.730", "H -1.867 0.338 2.142", "H -1.256 2.628 1.695", "H -3.085 1.618 0.487", "H 0.482 -2.204 -2.383", "H 0.227 -2.576 -0.791", "H -1.021 -2.681 -1.872", "H 2.376 0.892 1.280", "H 2.234 2.468 -0.392", "H 1.242 -1.007 1.332", "H 2.712 0.225 2.645", "H 0.908 1.835 0.108", "H -0.156 -1.539 1.752"], "intermediate 2": ["O 0.119 1.038 1.442", "Si 0.956 0.793 -0.050", "F 2.440 0.400 0.661", "F 1.360 2.444 -0.160", "O 0.396 -0.809 -0.204", "Si 0.727 -2.237 0.501", "N 1.848 0.594 -1.783", "O -2.201 -0.138 2.024", "O -2.782 -0.017 -0.606", "O -0.593 1.292 -1.092", "H 0.231 1.924 1.812", "H -0.336 -3.202 0.121", "H 2.034 -2.784 0.043", "H 0.765 -2.141 1.984", "H 1.188 0.609 -2.566", "H 2.532 1.336 -1.955", "H 2.350 -0.296 -1.837", "H -1.308 0.280 1.865", "H -2.017 -1.004 2.416", "H -2.669 -0.183 0.369", "H -2.775 -0.894 -1.021", "H -0.820 2.235 -1.037", "H -1.445 0.761 -0.925"], "saddle 3": ["O 0.951 -0.880 -1.831", "Si 0.025 -1.067 -0.374", "F -0.337 -2.705 -0.759", "F -0.786 -1.236 1.115", "O 0.573 0.563 0.139", "Si 1.656 1.567 -0.589", "N 1.610 -1.784 0.585", "O -2.943 1.103 0.281", "O -1.071 1.732 1.679", "O -1.484 -0.476 -1.080", "H 0.954 -1.676 -2.379", "H 1.775 2.756 0.296", "H 3.001 0.951 -0.710", "H 1.210 2.041 -1.923", "H 2.471 -1.665 0.046", "H 1.512 -2.785 0.773", "H 1.752 -1.322 1.486", "H -2.414 0.435 -0.308", "H -3.622 0.589 0.747", "H -2.029 1.468 1.101", "H -1.108 1.318 2.557", "H -0.344 1.236 1.131", "H -1.353 -0.164 -1.985"], "intermediate 3": ["O -0.700 -1.468 0.935", "Si 0.071 -1.199 -0.562", "F 1.063 -0.759 -1.885", "F -0.199 -2.727 -1.230", "O 0.714 0.546 0.131", "Si 1.686 1.634 -0.716", "N 1.673 -1.920 0.275", "O -2.820 1.306 0.135", "O -0.802 1.646 1.884", "O -1.318 -0.442 -1.255", "H -1.631 -1.209 0.946", "H 1.817 2.808 0.176", "H 3.010 1.022 -0.944", "H 1.052 2.045 -1.986", "H 1.483 -2.840 0.683", "H 2.025 -1.328 1.032", "H 2.439 -2.042 -0.393", "H -2.316 0.645 -0.413", "H -3.621 0.843 0.424", "H -1.648 1.555 1.367", "H -0.924 1.107 2.680", "H 0.143 0.937 0.889", "H -1.197 -0.162 -2.173"], "saddle 4": ["O -0.398 -3.025 -1.009", "Si -0.039 -1.476 -0.518", "F 1.058 -1.045 -1.714", "F -0.810 -1.370 0.959", "O 0.992 0.828 0.418", "Si 1.705 1.844 -0.677", "N 1.516 -1.936 0.501", "O -2.889 1.054 0.341", "O -0.886 1.922 1.949", "O -1.223 -0.452 -1.171", "H -1.327 -3.288 -0.940", "H 0.845 2.065 -1.867", "H 1.972 3.161 -0.043", "H 2.983 1.228 -1.096", "H 1.299 -2.565 1.279", "H 1.919 -1.080 0.901", "H 2.244 -2.381 -0.066", "H -3.265 1.748 -0.221", "H -2.315 0.512 -0.260", "H -1.689 1.648 1.434", "H -0.983 1.504 2.819", "H 0.307 1.218 1.034", "H -1.019 -0.114 -2.054"], "the products' complex": ["O -2.433 0.955 -0.443", "Si -1.770 -0.323 -1.265", "F -3.134 -1.307 -1.067", "F -1.938 -0.367 -2.896", "O 0.767 1.432 1.139", "Si -0.243 1.220 2.431", "N -0.215 0.783 -1.526", "O 1.940 -1.972 -0.733", "O 2.963 -0.026 0.858", "O -0.754 -1.451 -0.571", "H -3.316 0.795 -0.080", "H 0.512 1.326 3.707", "H -0.913 -0.105 2.396", "H -1.261 2.292 2.365", "H 0.185 1.075 -0.616", "H -0.439 1.638 -2.044", "H 0.528 0.308 -2.048", "H 0.971 -1.787 -0.727", "H 2.207 -1.898 -1.662", "H 3.277 -0.450 1.672", "H 1.607 0.887 1.092", "H 2.647 -0.769 0.280", "H -1.193 -2.257 -0.260"], "intermediate 4": ["O 1.718 -1.363 0.372", "Si 0.363 -1.010 1.304", "F -0.619 -1.465 0.002", "F 1.396 -0.544 2.630", "O -0.260 0.554 1.243", "Si 0.069 1.899 2.150", "N -1.980 0.919 -0.971", "O 1.833 -0.940 -2.313", "O -0.430 0.293 -3.208", "O -0.389 -2.154 2.262", "H 2.559 -1.192 0.819", "H -0.264 1.692 3.579", "H 1.484 2.317 2.017", "H -0.800 2.971 1.606", "H -1.381 0.768 -0.130", "H -2.289 1.896 -1.013", "H 1.976 -1.804 -2.728", "H 1.785 -1.126 -1.341", "H -0.044 -2.185 3.166", "H -2.802 0.311 -0.915", "H -0.882 -0.328 -3.800", "H 0.381 -0.190 -2.899", "H -1.426 0.680 -1.833"], "saddle 5": ["O 2.229 -0.305 1.343", "Si 1.185 -1.491 1.020", "F 2.178 -2.755 1.349", "F 0.066 -1.869 2.118", "O 0.780 -1.879 -0.498", "Si 0.151 -1.431 -1.954", "N -2.894 -0.718 0.620", "O 0.094 2.400 -0.933", "O 1.953 2.348 1.107", "O -0.357 0.227 0.800", "H 2.024 0.663 1.247", "H 0.712 -0.126 -2.376", "H -1.324 -1.339 -1.876", "H 0.532 -2.476 -2.931", "H -3.426 -0.289 -0.142", "H -2.881 -1.724 0.435", "H -3.442 -0.583 1.473", "H -0.555 3.115 -1.028", "H -0.253 0.952 0.150", "H 1.370 2.510 0.332", "H 2.816 2.715 0.862", "H -1.310 -0.105 0.721", "H 0.350 2.161 -1.838"]}, "run_times": ["search by a learned potential (OrbMol-v2) plus a model of solvation, 3 runs (13 to 23 atoms): 112 to 1,286 s each on 16 vCPUs (AMD EPYC, Intel Xeon).", "convergence of saddles, with the descents to their ends, by B3LYP-D4 in C-PCM water, in PySCF, 5 runs (23 atoms): 274 to 653 s each on 8 vCPUs (AMD EPYC).", "relaxation of the lowest candidates by B3LYP-D4 in C-PCM water, in PySCF, 6 runs (23 atoms): 255 to 448 s each on 8 vCPUs (AMD EPYC, Intel Xeon).", "vibrations by B3LYP-D4 in C-PCM water, in PySCF, 11 runs (23 atoms): 291 to 717 s each on 16 vCPUs (AMD EPYC, Intel Xeon).", "def2-TZVPD single points in PySCF, in four functionals in SMD water, and in ωB97M-V also in C-PCM and a vacuum, 16 runs (4 to 23 atoms): 14 to 722 s each on 4 vCPUs (AMD EPYC, Intel Xeon).", "search by a learned potential (OrbMol-v2) plus a model of solvation, 4 runs (4 to 10 atoms): 14 to 237 s each on 4 vCPUs (AMD EPYC, Intel Xeon).", "relaxation of the lowest candidates by B3LYP-D4 in C-PCM water, in PySCF, 5 runs (4 to 13 atoms): 17 to 294 s each on 4 vCPUs (AMD EPYC, Intel Xeon).", "vibrations by B3LYP-D4 in C-PCM water, in PySCF, 5 runs (4 to 13 atoms): 12 to 175 s each on 4 vCPUs (AMD EPYC, Intel Xeon).", "ωB97M-V/def2-QZVPPD single point in SMD water, in PySCF, 11 runs (23 atoms): 246 to 428 s each on 8 vCPUs (AMD EPYC, Intel Xeon).", "ωB97M-V/def2-QZVPPD single point in SMD water, in PySCF, 2 runs (10 to 13 atoms): 50 to 55 s each on 4 vCPUs (AMD EPYC, Intel Xeon)."]}